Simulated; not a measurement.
{"subject": "A step of wet etching: the Si–O bond of Si(OH)₃–OPO(OH)₂, attacked in water by F⁻, with 3 further water molecules", "context": "The cluster is a free molecule that stands for one site of phosphosilicate glass, with no lattice to hold it. The etchant is met in ammonium fluoride and buffered HF. Clusters and etchants are crossed systematically, so this needn't be a workable etch, and one step's rate isn't a film's etch rate.", "cluster_smiles": "O=P(O)(O)[O:2][Si:1](O)(O)O", "etchant_smiles": "[F-:3]", "numbered_atoms": "1 is the centre, 2 leaves it, and 3 or an atom like it attacks. Protons on N, O, S and halogens are free to move, so the names are of the starting forms.", "total_charge": -1, "method": {"search": "A learned potential (OrbMol-v2), with a correction for the solvent that we fitted to DFT, searched at random for the complexes, intermediates and saddles, with protons passing directly or by way of the other molecules. It kept only paths on which the named etchant breaks the named bond, though a water may bind the centre too, and which leave the cluster's other bonds whole. So an attack by another of the molecules, on another bond or on a capping group may be faster. Most of that search ran on a quicker network that we taught to copy the potential, which then refined the lowest. All structures are closed shells, so no path by way of radicals, or of the solid's own electrons and holes, was searched.", "structures_and_vibrations": "B3LYP-D4 in PySCF, in a C-PCM continuum of water with SMD's radii (but at least 2 Å for metals), then converged the lowest candidates, followed each saddle downhill to both its ends by relaxations in short steps, and gave the vibrations, by differences of its forces. Its basis is def2-SVP on H to F, and def2-TZVP on heavier atoms without the main groups' f functions, with diffuse functions on N, chalcogens and halogens. Every structure, vibration and energy here is from DFT or beyond. ", "energies": "Final energies are single points by PySCF, in the def2-TZVPD basis with density fitting, in SMD's continuum of water at 25 °C, with SMD18's radii for Br and I and at least 2 Å for each metal. Elements past Kr have def2's scalar-relativistic core potentials, and there is no other relativity, no spin–orbit coupling and no counterpoise correction. The second continuum is C-PCM, with 1.2 times the van der Waals radii (1.32 Å for H, and at least 2.4 Å for metals) and no surface tensions. The values in a vacuum are on the same structures. There most ions with two or more negative charges don't bind their last electrons, which only the basis holds in. CCSD(T) is a composite estimate of its basis limit in a vacuum, with ωB97M-V's solvation energy added: Hartree–Fock in quadruple zeta, MP2's correlation extrapolated from triple and quadruple zeta (both by PySCF), and Psi4's DLPNO-CCSD(T) less its local MP2 in triple zeta, with its normal cut-offs, but for a tight one on pairs and looser ones on triples. The bases are jun-cc-pV(n+d)Z for H, B to F and Al to Cl, cc-pwCVnZ for the d block, and aug-cc-pwCVnZ less its highest diffuse shell for the heavier p block, with core potentials from Cu on. The d block's outer cores and the heavier p block's d shells are correlated, and other cores are frozen. On 14 small reactions of ours, the local approximation was 0.014 eV (0.6% of their mean size) from canonical CCSD(T) on average, and at most 0.04 eV (3%), and bound every complex a little too weakly.", "charges_and_bond_orders": "Charges, Wiberg's bond orders (both in intrinsic atomic orbitals) and frontier levels are ωB97M-V's in SMD. Atoms are numbered by their lines in that point's own structure, and angles are in degrees.", "free_energies": "A free energy adds to each method's energy the zero-point and thermal terms of a rigid rotor and harmonic oscillator, with Grimme's free-rotor entropy for soft modes, at 1 mol/L. Each state is the lowest arrangement that was found for it, with no symmetry number or entropy of conformers, so values are for one bond. Changes of conformer and of hydrogen bonds, the moves of protons away from an intermediate's centre or within the reactants' and products' complexes, and a metal's uptake of water are all taken to be fast.", "barriers_and_rates": "The barrier is the largest rise in free energy along the path, from the separate reactants, their complex, or any intermediate that is reached before that rise's top. B3LYP-D4, with estimated thermal terms, judges which minima off the path are so reached. But where such a minimum seemed deep enough to raise the barrier, and its way in lay within about 30 kJ/mol of that top, ωB97M-V at 25 °C settles it for all methods. Every method's barrier is along the path that is lowest by ωB97M-V, which needn't be its own lowest. Rates are Eyring's, with no tunnelling or recrossing. The continuum is that of pure water at 25 °C at every temperature, which is a rough stand-in for a hot or concentrated bath, and its own entropy is counted in the energy. Bringing molecules together costs a gas's entropy here, so a barrier from the separate reactants probably grows too fast with temperature, by roughly 15 kJ/mol in 100 K, and these rates give no reliable activation energy."}, "known_errors": "These calculations missed their check against measurements, in every method. On 31 measured rates of molecules in water, ωB97M-V's barriers are 13 kJ/mol (17%) off on average, which is over a hundredfold in rate. It orders 49 of 53 clearly different pairs of molecules' rates rightly, but its differences are about as far off as the measured ones are large. Against 19 etch rates of Si, Ge and their compounds, each taken as one site's barrier, it's 27 kJ/mol (30%) off, and orders only 16 of 21 clear pairs rightly, so it doesn't predict selectivities. Its 22 activation energies are 30 kJ/mol (51%) too low on average. No molecule tested an oxidation, fluoride's attack on Si, or any bond of Si or Ge but Si–O, and nothing tested HfO₂, ZrO₂, a low-k film or any III–V compound but AlN. For Si–O bonds, ωB97M-V's barriers are 13 kJ/mol (19%) too high on average for four methylsiloxanes with H₃O⁺ and OH⁻, but 30 (30%) too low against six etch rates of silica. In our own tests, three new searches in place of the one, with an earlier and less thorough way of following them up, moved 102 barriers by 4 kJ/mol (6%) on average, 13 of them by over 10, and by at most 26. Converging and vibrating the structures again in a triple-zeta basis on every atom moved 21 smaller cases' barriers by 1.2 kJ/mol (1.4%) on average, and by at most 4. The forces leave out the grid's response. Adding it, on a finer grid, moved 34 structures' free energies by 0.3 kJ/mol on average (0.4% of a typical barrier), and by at most 3.", "separate_reactants": {"about": "The zero of every level is the cluster alone at 1 mol/L, and the etchant together with its waters at 1 mol/L, each in the continuum.", "cluster": {"centre": "Si6", "centre's_charge": 1.98, "centre's_neighbours": [{"atoms": "Si6–O5", "group": "O(P), which leaves", "length_ang": 1.662, "bond_order": 0.63, "charge": -0.98, "hydrogen_bonds_accepted": 0}, {"atoms": "Si6–O7", "group": "OH", "length_ang": 1.619, "bond_order": 0.78, "charge": -0.9, "hydrogen_bonds_accepted": 0, "angle_from_the_leaving_atom": 111}, {"atoms": "Si6–O8", "group": "OH", "length_ang": 1.632, "bond_order": 0.75, "charge": -0.9, "hydrogen_bonds_accepted": 1, "angle_from_the_leaving_atom": 101}, {"atoms": "Si6–O9", "group": "OH", "length_ang": 1.617, "bond_order": 0.79, "charge": -0.9, "hydrogen_bonds_accepted": 0, "angle_from_the_leaving_atom": 110}], "highest_filled_eV": -11.441, "lowest_empty_eV": 0.511}, "etchant_with_its_waters": {"molecules": "F⁻ + 3 H₂O", "highest_filled_eV": -11.043, "imaginary_modes_counted_as_real_per_cm": ["44i"]}}, "mechanism": "associative: the centre takes a new group, and the bond breaks afterwards", "lowest_path_found": [{"point": "the reactants' complex", "molecules": "SiH₄PO₇⁻ + HF + 3 H₂O", "free_energy_at_25_C_kJ_per_mol": {"ωB97M-V": -30.7, "PBE0-D3(BJ)": -39.1, "r²SCAN-D4": -42.5, "LC-ωPBE-D3(BJ)": -26.4, "CCSD(T)": -27.4, "ωB97M-V in C-PCM": -41.3}, "energy_without_thermal_terms_by_ωB97M-V_kJ_per_mol": -108.5, "centre": "Si6", "centre's_charge": 1.95, "centre's_neighbours": [{"atoms": "Si6–O5", "group": "O(P), which leaves", "length_ang": 1.654, "bond_order": 0.66, "charge": -0.99, "hydrogen_bonds_accepted": 0}, {"atoms": "Si6–O7", "group": "OH", "length_ang": 1.634, "bond_order": 0.76, "charge": -0.93, "hydrogen_bonds_accepted": 0, "angle_from_the_leaving_atom": 109}, {"atoms": "Si6–O8", "group": "OH", "length_ang": 1.623, "bond_order": 0.78, "charge": -0.93, "hydrogen_bonds_accepted": 0, "angle_from_the_leaving_atom": 111}, {"atoms": "Si6–O9", "group": "OH", "length_ang": 1.626, "bond_order": 0.77, "charge": -0.94, "hydrogen_bonds_accepted": 0, "angle_from_the_leaving_atom": 107}]}, {"point": "saddle 1", "what": "Between the two ends of its descents, Si6–F10 forms and H14 moves from F10 to O3.", "unstable_mode_per_cm": "189i", "that_mode_mostly_changes": ["Si6–F10"], "free_energy_at_25_C_kJ_per_mol": {"ωB97M-V": -2.2, "PBE0-D3(BJ)": -4.2, "r²SCAN-D4": -11.9, "LC-ωPBE-D3(BJ)": 3.5, "CCSD(T)": 5.2, "ωB97M-V in C-PCM": -12.2}, "energy_without_thermal_terms_by_ωB97M-V_kJ_per_mol": -83.9, "centre": "Si6", "centre's_charge": 1.92, "centre's_neighbours": [{"atoms": "Si6–O5", "group": "O(P), which leaves", "length_ang": 1.668, "bond_order": 0.63, "charge": -0.98, "hydrogen_bonds_accepted": 0}, {"atoms": "Si6–O7", "group": "OH", "length_ang": 1.644, "bond_order": 0.75, "charge": -0.91, "hydrogen_bonds_accepted": 0, "angle_from_the_leaving_atom": 116}, {"atoms": "Si6–O8", "group": "OH", "length_ang": 1.645, "bond_order": 0.75, "charge": -0.92, "hydrogen_bonds_accepted": 0, "angle_from_the_leaving_atom": 117}, {"atoms": "Si6–O9", "group": "OH", "length_ang": 1.676, "bond_order": 0.66, "charge": -0.9, "hydrogen_bonds_accepted": 1, "angle_from_the_leaving_atom": 95}, {"atoms": "Si6–F10", "group": "F", "length_ang": 2.19, "bond_order": 0.23, "charge": -0.67, "hydrogen_bonds_accepted": 1, "angle_from_the_leaving_atom": 84}], "other_changing_bonds": [{"atoms": "O3–H14", "length_ang": 1.036, "bond_order": 0.63}, {"atoms": "F10–H14", "length_ang": 1.432, "bond_order": 0.2}]}, {"point": "intermediate 1", "what": "an adduct", "molecules": "SiH₅PO₇F⁻ + 3 H₂O", "free_energy_at_25_C_kJ_per_mol": {"ωB97M-V": -37.2, "PBE0-D3(BJ)": -38.9, "r²SCAN-D4": -45.5, "LC-ωPBE-D3(BJ)": -31.8, "CCSD(T)": -36.9, "ωB97M-V in C-PCM": -45.7}, "energy_without_thermal_terms_by_ωB97M-V_kJ_per_mol": -124.2, "centre": "Si6", "centre's_charge": 1.91, "centre's_neighbours": [{"atoms": "Si6–O5", "group": "O(P), which leaves", "length_ang": 1.803, "bond_order": 0.48, "charge": -1.0, "hydrogen_bonds_accepted": 0}, {"atoms": "Si6–O7", "group": "OH", "length_ang": 1.685, "bond_order": 0.67, "charge": -0.88, "hydrogen_bonds_accepted": 1, "angle_from_the_leaving_atom": 87}, {"atoms": "Si6–O8", "group": "OH", "length_ang": 1.663, "bond_order": 0.73, "charge": -0.94, "hydrogen_bonds_accepted": 0, "angle_from_the_leaving_atom": 94}, {"atoms": "Si6–O9", "group": "OH", "length_ang": 1.686, "bond_order": 0.66, "charge": -0.88, "hydrogen_bonds_accepted": 1, "angle_from_the_leaving_atom": 88}, {"atoms": "Si6–F10", "group": "F", "length_ang": 1.723, "bond_order": 0.49, "charge": -0.66, "hydrogen_bonds_accepted": 0, "angle_from_the_leaving_atom": 176}]}, {"point": "saddle 2", "what": "Between the two ends of its descents, Si6–O5 breaks.", "unstable_mode_per_cm": "134i", "that_mode_mostly_changes": ["O5–Si6"], "free_energy_at_25_C_kJ_per_mol": {"ωB97M-V": -29.7, "PBE0-D3(BJ)": -30.8, "r²SCAN-D4": -38.3, "LC-ωPBE-D3(BJ)": -21.5, "CCSD(T)": -28.4, "ωB97M-V in C-PCM": -34.5}, "energy_without_thermal_terms_by_ωB97M-V_kJ_per_mol": -111.8, "centre": "Si6", "centre's_charge": 1.95, "centre's_neighbours": [{"atoms": "Si6–O5", "group": "O(P), which leaves", "length_ang": 2.306, "bond_order": 0.21, "charge": -1.02, "hydrogen_bonds_accepted": 1}, {"atoms": "Si6–O7", "group": "OH", "length_ang": 1.644, "bond_order": 0.74, "charge": -0.92, "hydrogen_bonds_accepted": 0, "angle_from_the_leaving_atom": 80}, {"atoms": "Si6–O8", "group": "OH", "length_ang": 1.629, "bond_order": 0.78, "charge": -0.94, "hydrogen_bonds_accepted": 0, "angle_from_the_leaving_atom": 87}, {"atoms": "Si6–O9", "group": "OH", "length_ang": 1.66, "bond_order": 0.69, "charge": -0.88, "hydrogen_bonds_accepted": 1, "angle_from_the_leaving_atom": 81}, {"atoms": "Si6–F10", "group": "F", "length_ang": 1.647, "bond_order": 0.56, "charge": -0.62, "hydrogen_bonds_accepted": 0, "angle_from_the_leaving_atom": 175}], "other_imaginary_modes_counted_as_real_per_cm": ["20i"]}, {"point": "the products' complex", "molecules": "H₂PO₄⁻ + SiH₃O₃F + 3 H₂O", "free_energy_at_25_C_kJ_per_mol": {"ωB97M-V": -44.4, "PBE0-D3(BJ)": -53.2, "r²SCAN-D4": -58.7, "LC-ωPBE-D3(BJ)": -36.9, "CCSD(T)": -45.1, "ωB97M-V in C-PCM": -54.0}, "energy_without_thermal_terms_by_ωB97M-V_kJ_per_mol": -128.1, "centre": "Si6", "centre's_charge": 1.99, "centre's_neighbours": [{"atoms": "Si6–O5", "group": "O(P), which leaves", "length_ang": 3.577, "bond_order": 0, "charge": -1.07, "hydrogen_bonds_accepted": 1}, {"atoms": "Si6–O7", "group": "OH", "length_ang": 1.624, "bond_order": 0.78, "charge": -0.94, "hydrogen_bonds_accepted": 0}, {"atoms": "Si6–O8", "group": "OH", "length_ang": 1.628, "bond_order": 0.76, "charge": -0.93, "hydrogen_bonds_accepted": 1}, {"atoms": "Si6–O9", "group": "OH", "length_ang": 1.626, "bond_order": 0.77, "charge": -0.94, "hydrogen_bonds_accepted": 0}, {"atoms": "Si6–F10", "group": "F", "length_ang": 1.607, "bond_order": 0.62, "charge": -0.59, "hydrogen_bonds_accepted": 0}]}], "barrier": {"at_25_C_kJ_per_mol": {"ωB97M-V": 28.4, "PBE0-D3(BJ)": 35.0, "r²SCAN-D4": 30.6, "LC-ωPBE-D3(BJ)": 29.8, "CCSD(T)": 32.6, "ωB97M-V in C-PCM": 29.1}, "range_over_the_methods_kJ_per_mol": 6.6, "that_range_as_percent_of_ωB97M-V's_barrier": 23, "by_ωB97M-V_it_runs": "from the reactants' complex to saddle 1", "its_parts_by_ωB97M-V_kJ_per_mol": {"energy_in_a_vacuum": -29.8, "the_continuum": 54.4, "zero_point_energy": 2.0, "thermal_enthalpy": -1.3, "minus_T_times_entropy": 3.2}, "the_same_rise_by_the_structures'_B3LYP-D4_kJ_per_mol": 44.6}, "rates": [{"celsius": 25, "barrier_by_ωB97M-V_kJ_per_mol": 28.4, "log10_of_the_rate_per_second_with_1_mol_per_L_of_etchant": {"ωB97M-V": 7.8, "PBE0-D3(BJ)": 6.7, "r²SCAN-D4": 7.4, "LC-ωPBE-D3(BJ)": 7.6, "CCSD(T)": 7.1, "ωB97M-V in C-PCM": 7.7}, "log10_of_the_dilute_rate_constant_from_the_separate_reactants_by_ωB97M-V_L_per_mol_s": "so high that the reactants' meeting would limit it"}, {"celsius": 80, "barrier_by_ωB97M-V_kJ_per_mol": 29.0, "log10_of_the_rate_per_second_with_1_mol_per_L_of_etchant": {"ωB97M-V": 8.6, "PBE0-D3(BJ)": 7.6, "r²SCAN-D4": 8.3, "LC-ωPBE-D3(BJ)": 8.4, "CCSD(T)": 8.0, "ωB97M-V in C-PCM": 8.5}}], "net_reaction": {"about": "That bond's reaction with the neutral reagent, between separate molecules in the continuum with no explicit water, each at 1 mol/L but for water, which is pure. Against eight measured equilibria, ωB97M-V's net reactions are 28 kJ/mol (109%) too favourable for the four in which HF replaces a borate's OH, and 6 (47%) off on average for the rest. Against the NBS tables (Wagman et al., J. Phys. Chem. Ref. Data 11, Suppl. 2, 1982), ωB97M-V in SMD hydrates a lone HF 14 kJ/mol (43%) too weakly, and a water 4 kJ/mol (16%) too strongly, which by itself makes the side with HF too high.", "smiles": "F + O=P(O)(O)O[Si](O)(O)O >> O=P(O)(O)O + O[Si](O)(O)F", "free_energy_at_25_C_kJ_per_mol": {"ωB97M-V": -41.6, "PBE0-D3(BJ)": -39.8, "r²SCAN-D4": -44.6, "LC-ωPBE-D3(BJ)": -38.6, "CCSD(T)": -40.9, "ωB97M-V in C-PCM": -37.4}, "energy_without_thermal_terms_by_ωB97M-V_kJ_per_mol": -28.7}, "starts_in_the_search": 9897, "series": ["Si(OH)₃ bound to a glass's dopant through O, in which what changes is the group that leaves", "Si(OH)₃–OPO(OH)₂ with each etchant"], "structures_ang": {"the separate cluster": ["O -0.582 2.115 -0.240", "P 0.172 1.199 -1.285", "O 1.062 1.993 -2.139", "O -0.923 0.339 -2.044", "O 0.894 0.078 -0.455", "Si 0.481 -0.945 0.788", "O 0.092 -2.417 0.239", "O -0.746 -0.121 1.479", "O 1.769 -1.212 1.728", "H -0.997 1.615 0.496", "H -1.496 0.835 -2.657", "H -0.673 -2.530 -0.346", "H -1.244 -0.471 2.234", "H 2.190 -0.479 2.203"], "the reactants' complex": ["O -0.226 -1.540 2.150", "P -0.552 -1.692 0.699", "O -1.664 -2.670 0.364", "O 0.712 -2.140 -0.154", "O -0.941 -0.258 0.129", "Si -1.168 0.632 -1.247", "O -0.109 0.125 -2.382", "O -2.682 0.452 -1.804", "O -0.976 2.192 -0.833", "F -3.223 -2.172 -1.359", "O 2.215 -0.063 -0.864", "O 1.369 2.094 0.564", "O 0.659 0.923 2.885", "H -2.531 -2.409 -0.597", "H 3.159 -0.119 -1.075", "H 0.825 0.044 -2.086", "H -3.033 -0.466 -1.764", "H -0.142 2.362 -0.326", "H 2.088 0.750 -0.312", "H 1.936 2.861 0.735", "H 1.385 -1.419 -0.320", "H 1.142 1.712 1.457", "H 0.355 0.009 2.644", "H 1.400 0.791 3.495"], "saddle 1": ["O 2.342 -0.581 -1.187", "P 1.132 -1.248 -0.643", "O 1.427 -2.661 -0.041", "O -0.007 -1.484 -1.693", "O 0.505 -0.396 0.521", "Si -0.751 -0.454 1.617", "O -0.316 -0.558 3.199", "O -2.182 -1.073 1.089", "O -1.093 1.184 1.523", "F -0.263 -2.587 1.711", "O -1.103 0.632 -2.621", "O -0.407 2.490 -0.824", "O 2.334 2.167 -1.080", "H 0.756 -2.821 0.732", "H -2.070 0.553 -2.620", "H -0.081 -1.462 3.460", "H -2.194 -2.042 1.089", "H -1.840 1.513 2.041", "H -0.892 1.356 -1.962", "H 0.577 2.427 -0.866", "H -0.451 -0.638 -2.080", "H -0.653 2.073 0.034", "H 2.394 1.182 -1.104", "H 2.836 2.429 -0.294"], "intermediate 1": ["O 0.280 -3.001 0.135", "P -0.047 -1.702 0.796", "O 0.828 -1.531 2.091", "O -1.538 -1.614 1.317", "O 0.171 -0.479 -0.113", "Si 0.565 -0.107 -1.832", "O 1.678 1.007 -1.233", "O 1.023 -1.665 -2.193", "O -1.042 0.361 -2.035", "F 0.933 0.370 -3.446", "O 1.127 2.439 1.020", "O -3.064 -0.519 -0.484", "O 0.735 0.827 3.146", "H 0.770 -0.613 2.533", "H -2.183 -1.202 0.647", "H 2.115 1.523 -1.926", "H 0.869 -2.314 -1.474", "H -1.249 0.662 -2.932", "H 1.864 3.058 1.133", "H 1.347 1.918 0.206", "H -3.539 0.251 -0.134", "H -2.364 -0.147 -1.084", "H -0.151 1.028 3.487", "H 0.871 1.450 2.380"], "saddle 2": ["O 2.490 -1.148 0.781", "P 1.005 -0.989 0.937", "O 0.626 -0.018 2.141", "O 0.399 -2.382 1.391", "O 0.311 -0.481 -0.321", "Si 1.218 0.577 -2.159", "O 0.222 -0.497 -2.906", "O 2.670 0.092 -1.604", "O 0.508 1.882 -1.418", "F 1.741 1.329 -3.527", "O -2.219 -2.247 1.659", "O -2.353 -0.121 -0.056", "O 0.016 2.361 1.225", "H 0.382 0.915 1.838", "H -0.601 -2.366 1.533", "H -0.217 -1.098 -2.285", "H 2.714 -0.389 -0.737", "H 0.597 2.717 -1.902", "H -2.393 -1.449 1.096", "H -2.475 -1.987 2.557", "H -1.372 -0.176 -0.196", "H -2.495 0.733 0.378", "H 0.159 2.203 0.259", "H -0.933 2.538 1.315"], "the products' complex": ["O -1.694 0.938 0.482", "P -1.826 -0.426 1.122", "O -3.310 -0.487 1.727", "O -0.929 -0.521 2.427", "O -1.582 -1.604 0.214", "Si 0.061 0.216 -2.390", "O -1.388 0.910 -2.160", "O 0.150 -1.250 -1.686", "O 1.316 1.167 -1.982", "F 0.225 -0.003 -3.973", "O 1.595 -0.123 1.944", "O 2.323 -1.849 -0.067", "O 0.762 2.098 0.501", "H -3.571 -1.364 2.055", "H 0.070 -0.419 2.252", "H -1.647 0.982 -1.198", "H -0.540 -1.447 -0.971", "H 1.239 1.596 -1.091", "H 1.902 -0.746 1.238", "H 1.483 0.739 1.484", "H 3.150 -1.593 -0.503", "H 1.617 -1.658 -0.727", "H 0.774 3.042 0.721", "H -0.181 1.802 0.579"]}, "run_times": ["search by a learned potential (OrbMol-v2) plus a model of solvation (24 atoms): 665 s on 32 vCPUs (AMD EPYC).", "convergence of saddles, with the descents to their ends, by B3LYP-D4 in C-PCM water, in PySCF, 2 runs (24 atoms): 654 to 788 s each on 8 vCPUs (AMD EPYC, Intel Xeon).", "relaxation of the lowest candidates by B3LYP-D4 in C-PCM water, in PySCF, 4 runs (14 to 24 atoms): 173 to 480 s each on 8 vCPUs (AMD EPYC, Intel Xeon).", "vibrations by B3LYP-D4 in C-PCM water, in PySCF, 6 runs (14 to 24 atoms): 196 to 1,467 s each on 16 vCPUs (AMD EPYC, Intel Xeon).", "search by a learned potential (OrbMol-v2) plus a model of solvation, 2 runs (10 to 14 atoms): 170 to 189 s each on 16 vCPUs (AMD EPYC, Intel Xeon).", "relaxation of the lowest candidates by B3LYP-D4 in C-PCM water, in PySCF, 4 runs (2 to 10 atoms): 12 to 149 s each on 4 vCPUs (AMD EPYC, Intel Xeon).", "vibrations by B3LYP-D4 in C-PCM water, in PySCF, 4 runs (2 to 10 atoms): 7 to 79 s each on 4 vCPUs (AMD EPYC, Intel Xeon).", "search by a learned potential (OrbMol-v2) plus a model of solvation, 3 runs (2 to 8 atoms): 11 to 161 s each on 4 vCPUs (AMD EPYC).", "def2-TZVPD single points in PySCF, in four functionals in SMD water, and in ωB97M-V also in C-PCM and a vacuum, 10 runs (2 to 24 atoms): 11 to 1,373 s each on 4 vCPUs (AMD EPYC, Intel Xeon)."]}